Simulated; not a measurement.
{"formula": "K3NaSn3Se8", "space_group": "P4/nbm", "property": "relaxed structure and formation energy", "method": {"name": "r²SCAN+rVV10", "program": "dft", "known_error": "On compounds with a large volume per atom in our tests, it missed measured formation enthalpies by 0.06 eV per atom and volumes by 1.7% on average. Its competing phases and elements may have used any of our builds. Put on one zero, their energies agreed within 0.13 meV per atom in nine of ten, but about one magnetic run in fifty ended in another state."}, "notes": ["A learned potential took the relaxation's first steps, and DFT finished it. No distortion of lower symmetry was looked for, except any that an order of spins or orbitals brings, so the crystal may be unstable against one.", "The values with spin–orbit coupling rest on a further run, with no atom moved. All the others leave it out.", "The hull is built from a list of measured and predicted phases of these elements, in the same method. Most of those were relaxed by a learned potential and then loosely by DFT, which in a few left the potential's cell as it was.", "A label such as K1 counts that element's sites, in the structure's order.", "The formation energy is relative to bcc K, bcc Na, grey Sn and trigonal Se.", "Our list of phases has no other structure of this formula, so none was compared.", "The gap in r²SCAN+rVV10 is typically 20 to 30% too narrow, by our tests."], "structure": {"origin_choice": 2, "cell": {"a": 8.1, "c": 13.712}, "sites": [["K", "2a", 0.25, 0.25, 0], ["K", "4g", 0.25, 0.25, 0.2743], ["Na", "2c", 0.75, 0.25, 0], ["Sn", "2d", 0.75, 0.25, 0.5], ["Sn", "4h", 0.75, 0.25, 0.2445], ["Se", "8m", 0.0671, 0.9329, 0.145], ["Se", "8m", 0.0837, 0.9163, 0.6232]], "relaxed_in": "r²SCAN+rVV10", "before_relaxation": {"source": "a measured one from the Crystallography Open Database", "space_group": "P4/nbm", "origin_choice": 2, "cell": {"a": 8.121, "c": 13.672}, "sites": [["K", "2a", 0.25, 0.25, 0], ["K", "4g", 0.25, 0.25, 0.2773], ["Na", "2c", 0.75, 0.25, 0], ["Sn", "2d", 0.75, 0.25, 0.5], ["Sn", "4h", 0.75, 0.25, 0.2458], ["Se", "8m", 0.0689, 0.9311, 0.1473], ["Se", "8m", 0.0858, 0.9142, 0.622]]}}, "values": {"formation_energy_eV_per_atom": -0.921, "energy_above_hull_meV_per_atom": 0, "cohesive_energy_eV_per_atom": 3.32, "band_gap_eV": 1.84, "gap_is_direct": true, "least_direct_gap_eV": 1.84, "density_g_per_cm3": 4.17, "volume_Å3_per_atom": 29.99, "magnetic_order": "none", "formation_energy_with_spin_orbit_eV_per_atom": -0.919, "band_gap_with_spin_orbit_eV": 1.76, "least_direct_gap_with_spin_orbit_eV": 1.76, "dimensions_of_bonding": 3, "is_polar": false, "nearest_neighbours_Å": {"Sn–Se": 2.5, "Na–Se": 2.89, "K–Se": 3.33}, "neighbours": {"K1": "8 Se at 3.57 Å", "K2": "8 Se (4 at 3.33 and 4 at 3.45 Å)", "Na": "4 Se at 2.89 Å [NaSe₄ tetrahedron, angles 93 to 118°]", "Sn1 and Sn2": "4 Se at 2.50 to 2.63 Å [SnSe₄ tetrahedron, angles 93 to 116°]", "Se1": "1 Sn at 2.50 Å, 1 Na at 2.89 Å and 4 K (2 at 3.45 and 2 at 3.57 Å)", "Se2": "2 Sn at 2.55 and 2.63 Å (85° apart) and 2 K at 3.33 Å"}, "shortest_distances_of_other_pairs_Å": {"Na–Sn": 3.35, "Sn–Sn": 3.5, "K–K": 3.76}, "lowest_mixture_of_other_formulas": [{"formula": "K4Sn3Se8", "space_group": "Ccce", "share_of_atoms": 0.5, "formation_energy_eV_per_atom": -0.941, "structure_is_from": "the Materials Project"}, {"formula": "K2Sn2Se5", "space_group": "C2/c", "share_of_atoms": 0.3, "formation_energy_eV_per_atom": -0.865, "structure_is_from": "the Materials Project"}, {"formula": "Na2SnSe3", "space_group": "C2/c", "share_of_atoms": 0.2, "formation_energy_eV_per_atom": -0.949, "structure_is_by_analogy": true}], "energy_above_that_mixture_meV_per_atom": -1}, "measured": ["Measured at an unlisted temperature: a = 8.121 Å and c = 13.672 Å (Chen et al., Acta Crystallographica C, 2000; COD 2011406). The relaxed volume is 0.2% smaller. In the measured cell, the relaxed fractional coordinates put every atom within 0.05 Å of its measured place.", "Measured on NaK3Sn3Se8 (tetragonal): band gap 2.2 eV.", "Measured on NaK3Sn3Se8 (tetragonal): density 4.155 g/cm³ (calculated from X-ray cell).", "Measured on NaK3Sn3Se8 (tetragonal): density 4.155 g/cm³ (X-ray density)."], "notes_on_the_results": {"notes": ["Through its 4 Se, Na shares edges with 2 Sn. Through its 4 Se, Sn1 shares edges with 2 Sn. Through its 4 Se, Sn2 shares edges with 1 Na and 1 Sn. That count leaves out K.", "The relaxed crystal is itself among the listed phases, one from the Materials Project, and the Materials Project or the COD lists a sample in its space group.", "No moments survive from a start with parallel spins.", "The band gap is direct, at Γ."]}, "run_times": {"relaxation_and_ground_state": ["The learned potential PET-MAD, first guess at the structure, which DFT may not use (30 atoms): 18 s on 4 vCPUs (AMD EPYC).", "r²SCAN+rVV10 single point, 2 runs (30 atoms): 12 s (75 k-points) and 61 s (18 k-points, spin-polarised) on 16 vCPUs (AMD EPYC).", "r²SCAN+rVV10 single point (30 atoms, 8 k-points): 14 s on 4 vCPUs (AMD EPYC).", "r²SCAN+rVV10 relaxation (30 atoms, 18 k-points, 6 steps): 23 s on 16 vCPUs (Intel Xeon).", "r²SCAN+rVV10 single point with band energies, 2 runs (30 atoms, 18 k-points): 17 s (bands at 23 k-points) and 25 s (bands at 46 k-points) on 16 vCPUs (AMD EPYC).", "r²SCAN+rVV10+SOC single point with band energies (30 atoms, 8 k-points, bands at 9 k-points): 34 s on 16 vCPUs (AMD EPYC).", "Together these used 48 vCPU-minutes."]}}